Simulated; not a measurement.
{"formula": "CaIr2Al2", "space_group": "P4/nmm", "property": "optical response and colour of a metal", "method": {"name": "r²SCAN", "program": "our DFT code", "known_error": "In our tests on 21 metals, its reflectance near 633 nm missed the measured one by 4 percentage points in the median, but by 19 to 28 in copper, TiN and AuAl₂, and in an earlier test by 38 in VN."}, "notes": ["The spectrum is that of independent particles, without local fields or spin–orbit coupling. The free electrons' damping isn't calculated, but taken as 0.1 eV. The transitions between bands are smeared by 0.1 eV, and their lifetimes, which would smooth peaks and dips, are left out.", "A reflectance is a flat surface's at normal incidence, and the colour is that of its mirror reflection in daylight. They and ε are means over polarisations. The film is free-standing and has that mean ε, and the sunlight is AM1.5G. The sphere is far smaller than the wavelength, and a value for a range is a mean over photon energy.", "The lowest plasmon is taken as the first energy at which ε₁ rises through zero with an ε₂ under 2, or under 5 if that zero is sharp. The strongest peak of energy loss can lie far higher. Over 8 eV ε₁ often grazes zero, so the plasmon can be many eV wide, and another zero could have counted. Its energy hasn't been tested against measurement."], "values": {"unscreened_plasma_energy_of_free_electrons_eV": 3.97, "least_unscreened_plasma_energy_over_polarisations_eV": 2.61, "polarisation_of_plasmon_and_onset": "across c", "lowest_plasmon_eV": 17.53, "interband_onset_eV": null, "reflectance_percent": {"450 nm": 56, "550 nm": 58, "633 nm": 55, "650 nm": 54}, "permittivity_at_633_nm": {"ε1": 0.38, "ε2": 21}, "interband_ε2": {"0.5 eV": 50, "0.75 eV": 46, "1 eV": 33, "1.25 eV": 27, "1.5 eV": 23, "2 eV": 21, "3 eV": 13, "5 eV": 4.9}, "colour_CIELAB": {"L*": 80, "a*": -2, "b*": 1, "C*": 2}, "sunlight_absorbed_by_an_opaque_piece_percent": 40, "daylight_through_a_10_nm_film_percent": 21, "width_of_hyperbolic_range_eV": 0.0, "absorption_of_a_small_sphere_in_water_um2_per_um3": {"400 to 700 nm": 15, "700 to 1350 nm": 5.7}, "mean_interband_ε2_from_800_to_2500_nm": 34}, "structure": {"origin_choice": 2, "cell": {"a": 4.23, "c": 10.083}, "sites": [["Ca", "2c", 0.25, 0.25, 0.2386], ["Ir", "2a", 0.75, 0.25, 0], ["Ir", "2c", 0.25, 0.25, 0.6303], ["Al", "2b", 0.75, 0.25, 0.5], ["Al", "2c", 0.25, 0.25, 0.8772]], "relaxed_in": "r²SCAN", "starting_structure": "a calculated one from the Open Quantum Materials Database"}, "ground_state": {"method": "r²SCAN", "program": "our DFT code", "energy_above_hull_meV_per_atom": 31, "magnetic_order": "none"}, "repeats": [{"of": "a metal's optical spectrum", "report": ["Where the record gives no value, any figure that this repeat has for it isn't a value either.", "Optical spectrum by independent particles, in VASP with r²SCAN, on the structure that r²SCAN relaxed in our DFT code, without local fields or spin–orbit coupling. It takes from our DFT code what the highest bands add to ε₁. The free electrons' damping isn't calculated, but taken as 0.1 eV. VASP smears the transitions by 0.25 eV, against 0.1 in our DFT code, so more of the lowest ones' absorption can show at 0.5 eV.", "The free electrons' plasma energy is 3.91 eV (4.4 across c and 2.6 along c). The plasmon is given for light polarised across c, where the crystal conducts best. That polarisation's ε₁ first rises through zero at 1.51 eV, but with an ε₂ of 20 that is too damped to count as a plasmon. The lowest zero that is sharp, or has little loss, is the plasmon at 17.47 eV.", "The transitions between bands give a mean ε₂ of 55 at 0.5 eV, 35 at 1 eV, 22 at 2 eV, 13 at 3 eV and 4.9 at 5 eV. For light polarised across c, their ε₂ is already over 1 at 0.3 eV, the lowest energy that is looked at, so no onset is given. A clear window, in which it stays under 1 just above the plasmon, is looked for only where the plasmon lies under 5 eV.", "At 633 nm (1.96 eV) the mean ε is −0.66 + 22i, so that −ε₁/ε₂ is 0.03, and a flat surface reflects 56%, as a mean over polarisations. By axis, ε is 1.5 + 21i across c and −4.9 + 25i along c. By axis it reflects 53% across c and 61% along c, a contrast of 8 points.", "It reflects 56% at 450 nm, 57% at 550 nm and 56% at 650 nm. In daylight that is a lightness L* of 80, with a* = −1 (red is positive and green negative) and b* = 1 (yellow is positive and blue negative), for a chroma of 1.", "An opaque piece absorbs 41% of sunlight (AM1.5G), and a free film 10 nm thick, with its ε averaged over directions, would pass 21% of daylight.", "A sphere of it in water, far smaller than the wavelength, has a cross-section for absorption, in μm² for each μm³, of 15 from 400 to 700 nm and 5.6 from 700 to 1350 nm, as means over photon energy. It has no strong, clear peak between 0.5 and 5 eV, but rises to 86 by 5 eV. The sphere's plasmon needs ε₁ near −3.5 and a small ε₂.", "From 800 to 2500 nm the transitions between bands give a mean ε₂ of 35. Within that range their ε₂ is 55 at 0.5 eV, 43 at 0.75 eV, 35 at 1 eV, 27 at 1.25 eV and 23 at 1.5 eV.", "From 6.74 eV to 7.90 eV, ε₁ is negative for one polarisation and positive for another, and that is the widest of several such stretches. But to count as hyperbolic it has to be larger in size than ε₂ in both, and no such range is 0.05 eV wide. Within that stretch it comes nearest at 6.91 eV, where ε is 0.37 + 3.3i across c and −0.43 + 3.9i along c.", "These values are from the mean of the spectra on several k-meshes, whose plasma energies are 3.9, 3.9 and 4.0 eV."]}], "notes_on_the_results": {"notes": ["The free electrons' plasma energy is 3.97 eV (4.5 across c and 2.6 along c). The plasmon is given for light polarised across c, where the crystal conducts best. That polarisation's ε₁ first rises through zero at 1.54 eV, but with an ε₂ of 20 that is too damped to count as a plasmon. The lowest zero that is sharp, or has little loss, is the plasmon at 17.53 eV.", "For light polarised across c, the ε₂ of the transitions between bands is already over 1 at 0.3 eV, the lowest energy that is looked at, so no onset is given. A clear window, in which it stays under 1 just above the plasmon, is looked for only where the plasmon lies under 5 eV.", "At 633 nm, by axis, ε is 3.3 + 20i across c and −5.5 + 24i along c. Depending on the polarisation, it reflects 51% across c and 61% along c, a contrast of 10 points.", "The absorption of a small sphere of it in water has no strong, clear peak between 0.5 and 5 eV, but rises to 84 μm² per μm³ by 5 eV. The sphere's plasmon needs ε₁ near −3.5 and a small ε₂.", "From 0.33 eV to 1.20 eV, ε₁ is negative for one polarisation and positive for another, and that is the widest of several such stretches. But to count as hyperbolic it has to be larger in size than ε₂ in both, and no such range is 0.05 eV wide. Within that stretch it comes nearest at 0.65 eV, where ε is −26 + 51i across c and 20 + 53i along c."]}, "run_times": {"this_property": ["Our DFT code, r²SCAN single point with independent-particle optics (10 atoms, 300 k-points, 75-point k-mesh for the optics, 136 bands, k·p interpolation between the k-points): 65 s on 4 vCPUs (AMD EPYC)."]}}